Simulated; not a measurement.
{"formula": "Fe5IrPt4", "space_group": "Pmmm", "property": "electric field gradients and quadrupole couplings", "method": {"name": "r²SCAN", "program": "dft", "known_error": "These runs use the DFT code's usual PAW data, as the ground state did."}, "notes": ["The gradients are for atoms at rest. Vzz is the tensor's principal value of largest size. A coupling is the size of eQVzz/h, for the isotope's tabulated quadrupole moment Q (Stone, IAEA, INDC(NDS)-0833, 2021). A site's number counts its element's sites in the structure's order.", "Spin–orbit coupling is left out, which can move the gradients at and beside Ir and Pt. In our tests it moved some heavy elements' by next to nothing, and Bi's in Bi₂Se₃ by over half.", "The gradients are those of the magnetic state, whose order, uneven filling of the orbitals or slight distortion can give a site a gradient or an asymmetry that the structure's symmetry forbids. Where it makes a site's atoms differ, the largest is given. An NQR line leaves out the hyperfine field of that order, which would split it.", "The remaining notes are on the crystal's structure and ground state.", "r²SCAN puts the magnetic metals Cr, Fe and Co too low in energy beside many of their compounds, so one that has been made can seem unstable, most of all where that element is among its competing phases.", "r²SCAN can give a metal moments that are too large, or that the real one lacks, and can choose the wrong order."], "values": {"sites": {"Fe1": {"Vzz_1e21_V_per_m2": 1.72, "asymmetry": 0.3}, "Fe2": {"Vzz_1e21_V_per_m2": 1.53, "asymmetry": 0.67}, "Fe3": {"Vzz_1e21_V_per_m2": -0.77, "asymmetry": 0.67}, "Ir": {"Vzz_1e21_V_per_m2": -6.92, "asymmetry": 0.68, "Vzz_axis": "along a (towards a neighbouring Ir)", "isotope": "191Ir", "quadrupole_coupling_size_MHz": 137, "highest_NQR_line_MHz": 73.3}, "Pt1": {"Vzz_1e21_V_per_m2": 2.13, "asymmetry": 0.46}, "Pt2": {"Vzz_1e21_V_per_m2": 4.35, "asymmetry": 0.46}}}, "structure": {"cell": {"a": 2.779, "b": 3.572, "c": 13.903}, "sites": [["Fe", "1a", 0, 0, 0], ["Fe", "2q", 0, 0, 0.2018], ["Fe", "2q", 0, 0, 0.4048], ["Ir", "1h", 0.5, 0.5, 0.5], ["Pt", "2t", 0.5, 0.5, 0.1004], ["Pt", "2t", 0.5, 0.5, 0.301]], "relaxed_in": "r²SCAN", "starting_structure": "a calculated one from the Alexandria database"}, "ground_state": {"method": "r²SCAN", "program": "dft", "energy_above_hull_meV_per_atom": 12, "magnetic_order": "antiferromagnetic"}, "notes_on_the_results": {"notes": ["By Löwdin's projections in the DFT code, Ir's d orbitals hold 8.11 electrons, and dxy + dx²−y² − (dxz + dyz)/2 − dz² is +0.05, with z along the axis of Vzz. These counts move charge from anions to cations, so they compare only between sites with like neighbours, and to about 0.03 electron. A positive imbalance makes Vzz more positive, but uneven p orbitals, which aren't counted, often outweigh it.", "The gradient at Pt1 and Pt2 is what is left of large parts that cancel.", "The gradient at Ir is less sure than the known error says.", "At Fe1, Fe2, Fe3, Pt1 and Pt2, a coarser mesh of k-points may change the gradient by up to a quarter, or by 0.04 × 10²¹ V/m² where it is small.", "We haven't compared a gradient at Pt1 and Pt2 with measurement, so the known error doesn't cover it."]}, "run_times": {"this_property": ["r²SCAN single point with electric field gradients (20 atoms, 648 k-points, spin-polarised): 6.9 min on 16 vCPUs (Intel Xeon).", "r²SCAN single point with electric field gradients on a coarser k-mesh as a check (20 atoms, 315 k-points, spin-polarised): 50 s on 16 vCPUs (Intel Xeon).", "r²SCAN single point (20 atoms, 320 k-points, spin-polarised): 65 s on 16 vCPUs (AMD EPYC).", "Together these used 2.4 vCPU-hours."]}}